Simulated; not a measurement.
{"formula": "LiBiF6", "space_group": "R-3", "property": "elastic stiffness", "method": {"name": "r²SCAN, from the stresses under strains of about 1% with the atoms relaxed, at 0 K", "program": "dft", "known_error": "In our tests of r²SCAN on semiconductors and insulators without moments, the bulk modulus was typically 6% from the measured one (167 crystals), and the shear modulus 4%, mostly too high (57)."}, "notes": ["The constants are the independent ones, in Voigt's notation, with x along a and y in the plane of a and b.", "The first three moduli are a polycrystal's, as Hill's means of Reuss's and Voigt's bounds, and they give the sound speeds and the Debye temperature. The hydrostatic bulk modulus is a single crystal's, in the limit of zero pressure. The minimum conductivity is Cahill's estimate of what vibrations alone would carry in the same solid fully disordered, at high temperature, and isn't the crystal's.", "An elastically stable crystal can still have unstable vibrations.", "The values leave out spin–orbit coupling.", "The remaining notes are on the crystal's structure and ground state.", "The gap of a halide in r²SCAN is typically 25 to 35% too narrow, by our tests."], "structure": {"cell": {"a": 5.113, "c": 14.006}, "sites": [["Li", "3a", 0, 0, 0], ["Bi", "3b", 0, 0, 0.5], ["F", "18f", 0.0001, 0.3627, 0.7505]], "relaxed_in": "r²SCAN", "starting_structure": "a calculated one from the Materials Project"}, "values": {"bulk_modulus_GPa": 20.0, "shear_modulus_GPa": 18.9, "young_modulus_GPa": 43.0, "poisson_ratio": 0.14, "elastically_stable": true, "elastic_constants_GPa": {"C11": 37.7, "C12": -1.3, "C13": 16.3, "C33": 58.2, "C44": 24.6, "C14": -7.5, "C15": -1.5}, "density_g_per_cm3": 5.18, "hydrostatic_bulk_modulus_GPa": 18.1, "bulk_modulus_bounds_GPa": [18.1, 21.8], "shear_modulus_bounds_GPa": [17.2, 20.6], "universal_anisotropy_index": 1.2, "bulk_over_shear_modulus": 1.06, "young_moduli_along_x_y_z_GPa": [30.4, 30.4, 43.6], "linear_compressibilities_along_x_y_z_per_TPa": [26.4, 26.4, 2.39], "longitudinal_sound_speed_km_per_s": 2.95, "transverse_sound_speed_km_per_s": 1.91, "mean_sound_speed_km_per_s": 2.09, "debye_temperature_K": 264, "minimum_lattice_thermal_conductivity_W_per_m_K": 0.67}, "ground_state": {"method": "r²SCAN", "program": "dft", "energy_above_hull_meV_per_atom": 0, "magnetic_order": "none"}, "run_times": {"this_property": ["r²SCAN relaxation in a fixed cell for the elastic constants, 4 runs (8 atoms, 200 k-points): from 9 s (4 steps) to 12 s (3 steps) on 16 vCPUs (AMD EPYC), summing to 43 s.", "r²SCAN relaxation in a fixed cell for the elastic constants (8 atoms, 200 k-points, 1 step): 7 s on 4 vCPUs (AMD EPYC).", "Together these used 12 vCPU-minutes."]}}